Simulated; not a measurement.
{"formula": "RbTl2MoCl8", "space_group": "P2/m", "property": "magnetic ground state among collinear orders", "method": {"name": "r²SCAN+U+rVV10 (U = 2.7 eV on Mo)", "program": "dft", "known_error": "On oxides and halides with a U in our tests, it told rightly whether a magnet has a net moment or is an antiferromagnet in 158 of 184, missed measured ordered moments by 0.3 μB on average, and gave an order to 10 of 11 that really have none. Its competing phases and elements may have used any of our builds. Put on one zero, their energies agreed within 0.13 meV per atom in nine of ten, but about one magnetic run in fifty ended in another state."}, "notes": ["The moments are spins alone, and a site's is that within a sphere whose radius is about 0.4 of its atom's shortest bond. That holds only a third to three quarters of a 4d or 5d ion's spin.", "A label such as Cl2 counts that element's sites, in the structure's order.", "The values with spin–orbit coupling rest on a further run, with no atom moved and the spins started along c. All the others leave it out."], "caution": "Some of these results are doubtful; see the notes after them.", "values": {"magnetic_order": "antiferromagnetic", "kind_of_order_is_decided_in_this_method": true, "net_moment_μB_per_formula_unit": 0.0, "site_moments_μB": {"Tl": [0.18, -0.18], "Mo": [1.93, -1.93], "Cl2": [0.1, -0.1], "Cl3": [0.07, -0.07]}, "with_spin_orbit": {"sizes_of_spin_moments_μB": {"Tl": 0.19, "Mo": 1.92}}, "without_it_on_the_same_k_points": {"sizes_of_spin_moments_μB": {"Tl": 0.18, "Mo": 1.93}}, "list_of_orders": [{"order": "the ground state's order (spins opposed in all of the Mo–Mo pairs at 5.91 Å, none at 6.95 Å and all at 8.89 Å)", "energy_meV_per_magnetic_atom": -39}, {"order": "spins opposed in none of the Mo–Mo pairs at 5.91 Å, none at 6.95 Å and all at 8.89 Å", "energy_meV_per_magnetic_atom": -38}, {"order": "spins opposed in all of the Mo–Mo pairs at 5.91 Å, none at 6.95 Å and none at 8.89 Å", "energy_meV_per_magnetic_atom": -5.6}, {"order": "parallel spins", "energy_meV_per_magnetic_atom": 0}]}, "structure": {"cell": {"a": 5.891, "b": 8.941, "c": 6.958, "beta": 113.23}, "sites": [["Rb", "1a", 0, 0, 0], ["Tl", "2k", 0, 0.2491, 0.5], ["Mo", "1b", 0, 0.5, 0], ["Cl", "2m", 0.2972, 0, 0.6894], ["Cl", "2n", 0.2405, 0.5, 0.7866], ["Cl", "4o", 0.2585, 0.3065, 0.2325]], "relaxed_in": "r²SCAN+U+rVV10 (U = 2.7 eV on Mo)", "starting_structure": "a calculated one from the Alexandria database"}, "ground_state": {"method": "r²SCAN+U+rVV10", "program": "dft", "energy_above_hull_meV_per_atom": 97}, "notes_on_the_results": {"notes": ["By their coarse meshes of k-points, the list's energies can be several meV off.", "Spins are opposed in all of the Mo–Mo pairs at 5.89 Å and in none at 6.96 Å. The spins form alternating (110) layers, 4.6 Å apart.", "This is the lowest state found from 13 collinear starts. The list's distances and energies, per Mo, are from rougher runs with fewer k-points, on the structure relaxed from parallel spins. With the two compared states relaxed and with the full k-points, this state lies 53 meV per Mo below parallel spins. The list leaves out further states, from +133 up. In the list, the states at −5.6 and 0 are metals.", "The electrons with a U may settle in several states, and this is the lowest that a search found in this cell.", "The gap in r²SCAN+U+rVV10 may be too narrow, but a U on Mo or W can also open a gap in a crystal that is really a metal."]}}